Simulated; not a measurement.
{"material": "Pd(111) on O-ended PdCoO₂(0001) (delafossite structure)", "family": "metal films on metallic oxides", "design": {"metal": "Pd(111)", "substrate": "PdCoO2(0001):O"}, "interface": "Pd(111) on O-ended PdCoO₂(0001) (delafossite structure)", "metal_structure": "fcc", "model": "A clean film on a clean face, at 0 K. It is strained to a common cell with at least six of its atoms to a layer, and never to a smaller one or a multiple of that, even where the two lattices match, so it usually meets the face at many different sites. The work of adhesion is the work to part them, or twice the metal's surface energy if that is less. The contact angle follows from it by the Young–Dupré equation.", "method": "r²SCAN+rVV10 with PAW at 450 eV, in the DFT code. The learned potential PET-MAD searched for the face's reconstruction and the film's placing, and DFT relaxed the lowest that it found, with the ceramic's lower half held and the film's outer layers rigid. There is no dipole correction. Each material's crystal and surface energy, and an insulator's band edges, were calculated once beforehand, and aren't among this design's timed runs.", "check_against_measurements": {"summary": "No measurement of wetting was found for these crystals, so the values are unchecked. On insulating oxides and halides, the same method's changes were 0.73 J/m² off, against 0.84 for predicting none.", "properties": {}}, "warnings": ["This face's ending names its highest atoms, or an ionic crystal's highest cation, which needn't make up its whole outer plane."], "caution": "Some of these results are doubtful; see the notes after them.", "work_of_adhesion_J_per_m2": 2.81, "work_to_part_J_per_m2": 2.81, "work_to_part_before_sides_relax_J_per_m2": 3.23, "work_to_part_by_PET_MAD_J_per_m2": 2.08, "given_back_as_sides_relax_J_per_m2": {"film": 0.3, "ceramic": 0.12}, "contact_angle_degrees": 61, "metal_surface_energy_J_per_m2": 1.89, "ceramic_surface_energy_mean_of_both_faces_J_per_m2": 2.5, "first_layer_above_highest_ceramic_atom_angstrom": 2.05, "first_layer_to_nearest_ceramic_atom": {"Pd–Pd": {"least_angstrom": 6.15, "mean_angstrom": 6.19, "film_atoms": 7, "film_atoms_near_the_least": 7, "near_means_within_angstrom": 0.35}, "Pd–O": {"least_angstrom": 2.04, "mean_angstrom": 2.07, "film_atoms": 7, "film_atoms_near_the_least": 7, "near_means_within_angstrom": 0.35}, "Pd–Co": {"least_angstrom": 3.4, "mean_angstrom": 3.42, "film_atoms": 7, "film_atoms_near_the_least": 7, "near_means_within_angstrom": 0.35}}, "in_the_top_angstrom_of_a_cell_of_the_bare_face": "1 O and 1 Co", "area_angstrom2": 48.0, "film_principal_strains": [0.0225, 0.0225], "angle_as_laid_between_film_shortest_in_plane_bond_and_face_shortest_repeat_degrees": 21.8, "k_mesh": [4, 4, 1], "crystals": ["PdCoO₂ is indexed in R-3m, with a = 2.814 Å, c = 17.721 Å, as DFT relaxed it. It started from the Materials Project's entry mp-18919, which PET-MAD relaxed first."], "registry": "Every atom of the first layer ends atop one O of the ceramic, within 0.02 Å sideways.", "structure_relaxed_by_PET_MAD": {"cell_angstrom": [[-7.034, 2.437, 0.0], [1.407, -7.31, 0.0], [0.0, 0.0, 29.741]], "elements": ["Pd", "Pd", "Pd", "Pd", "Pd", "Pd", "Pd", "O", "O", "O", "O", "O", "O", "O", "Co", "Co", "Co", "Co", "Co", "Co", "Co", "O", "O", "O", "O", "O", "O", "O", "Pd", "Pd", "Pd", "Pd", "Pd", "Pd", "Pd", "O", "O", "O", "O", "O", "O", "O", "Co", "Co", "Co", "Co", "Co", "Co", "Co", "O", "O", "O", "O", "O", "O", "O", "Pd", "Pd", "Pd", "Pd", "Pd", "Pd", "Pd", "Pd", "Pd", "Pd", "Pd", "Pd", "Pd", "Pd", "Pd", "Pd", "Pd", "Pd", "Pd", "Pd", "Pd", "Pd", "Pd", "Pd", "Pd", "Pd", "Pd", "Pd"], "positions_angstrom": [[-1.404, -4.057, 5.5], [-2.811, -1.62, 5.5], [-4.218, 0.816, 5.5], [-5.625, -1.62, 5.5], [0.003, -1.62, 5.5], [0.003, -6.494, 5.5], [-4.218, -4.057, 5.5], [-1.406, -4.061, 7.548], [-2.813, -1.624, 7.548], [-4.22, 0.813, 7.548], [-5.627, -1.624, 7.548], [0.0, -1.624, 7.548], [0.0, -6.498, 7.548], [-4.22, -4.061, 7.548], [-2.813, -4.873, 8.507], [-4.22, -2.436, 8.507], [-5.627, 0.0, 8.507], [0.0, -4.873, 8.507], [-1.406, -2.436, 8.507], [-2.813, 0.0, 8.507], [-5.627, -4.873, 8.507], [-2.814, -3.249, 9.472], [-4.221, -0.812, 9.472], [-5.627, 1.624, 9.472], [-0.0, -3.249, 9.472], [-1.407, -0.812, 9.472], [-1.407, -5.686, 9.472], [-5.627, -3.249, 9.472], [-2.817, -3.253, 11.465], [-4.224, -0.817, 11.467], [-5.631, 1.619, 11.467], [-0.004, -3.252, 11.468], [-1.408, -0.816, 11.467], [-1.412, -5.691, 11.467], [-5.633, -3.251, 11.467], [-2.819, -3.256, 13.453], [-4.226, -0.821, 13.458], [-5.635, 1.616, 13.457], [-0.007, -3.254, 13.46], [-1.408, -0.817, 13.458], [-1.417, -5.695, 13.457], [-5.637, -3.25, 13.456], [-1.416, -4.07, 14.418], [-2.817, -1.631, 14.416], [-4.229, 0.802, 14.421], [-5.636, -1.629, 14.422], [-0.006, -1.63, 14.424], [-0.009, -6.502, 14.42], [-4.23, -4.067, 14.412], [-2.83, -4.886, 15.361], [-4.219, -2.438, 15.359], [-5.634, -0.004, 15.38], [-0.01, -4.876, 15.375], [-1.407, -2.452, 15.369], [-2.815, -0.01, 15.375], [-5.639, -4.869, 15.37], [-5.646, -4.84, 17.438], [-7.058, -2.433, 17.46], [-11.237, -0.001, 17.404], [-5.629, -0.014, 17.47], [-7.024, -7.339, 17.438], [-8.432, -4.9, 17.476], [-2.856, -4.907, 17.418], [-4.931, -5.546, 19.783], [-7.171, -3.807, 19.733], [-9.355, -1.991, 19.816], [-4.614, -2.762, 19.836], [-6.799, -0.979, 19.736], [-7.64, -6.531, 19.78], [-2.78, -7.24, 19.755], [-4.377, -7.022, 21.995], [-6.588, -5.282, 21.995], [-8.798, -3.541, 21.995], [-3.975, -4.237, 21.995], [-6.186, -2.497, 21.995], [-8.396, -0.756, 21.995], [-3.573, -1.452, 21.995], [-5.583, -4.005, 24.241], [-7.793, -2.265, 24.241], [-10.004, -0.524, 24.241], [-5.181, -1.22, 24.241], [-5.985, -6.79, 24.241], [-8.195, -5.049, 24.241], [-3.372, -5.746, 24.241]]}, "structure_relaxed_by_DFT": {"cell_angstrom": [[-7.034, 2.437, 0.0], [1.407, -7.31, 0.0], [0.0, 0.0, 29.741]], "elements": ["Pd", "Pd", "Pd", "Pd", "Pd", "Pd", "Pd", "O", "O", "O", "O", "O", "O", "O", "Co", "Co", "Co", "Co", "Co", "Co", "Co", "O", "O", "O", "O", "O", "O", "O", "Pd", "Pd", "Pd", "Pd", "Pd", "Pd", "Pd", "O", "O", "O", "O", "O", "O", "O", "Co", "Co", "Co", "Co", "Co", "Co", "Co", "O", "O", "O", "O", "O", "O", "O", "Pd", "Pd", "Pd", "Pd", "Pd", "Pd", "Pd", "Pd", "Pd", "Pd", "Pd", "Pd", "Pd", "Pd", "Pd", "Pd", "Pd", "Pd", "Pd", "Pd", "Pd", "Pd", "Pd", "Pd", "Pd", "Pd", "Pd", "Pd"], "positions_angstrom": [[-1.404, -4.057, 5.5], [-2.811, -1.62, 5.5], [-4.218, 0.816, 5.5], [-5.625, -1.62, 5.5], [0.003, -1.62, 5.5], [0.003, -6.494, 5.5], [-4.218, -4.057, 5.5], [-1.406, -4.061, 7.548], [-2.813, -1.624, 7.548], [-4.22, 0.813, 7.548], [-5.627, -1.624, 7.548], [0.0, -1.624, 7.548], [0.0, -6.498, 7.548], [-4.22, -4.061, 7.548], [-2.813, -4.873, 8.507], [-4.22, -2.436, 8.507], [-5.627, 0.0, 8.507], [0.0, -4.873, 8.507], [-1.406, -2.436, 8.507], [-2.813, 0.0, 8.507], [-5.627, -4.873, 8.507], [-2.814, -3.249, 9.472], [-4.221, -0.812, 9.472], [-5.627, 1.624, 9.472], [0.0, -3.249, 9.472], [-1.407, -0.812, 9.472], [-1.407, -5.686, 9.472], [-5.627, -3.249, 9.472], [-2.812, -3.25, 11.465], [-4.219, -0.814, 11.468], [-5.627, 1.622, 11.467], [0.001, -3.249, 11.468], [-1.405, -0.812, 11.468], [-1.408, -5.688, 11.467], [-5.629, -3.247, 11.466], [-2.81, -3.25, 13.451], [-4.217, -0.815, 13.459], [-5.626, 1.619, 13.456], [0.002, -3.249, 13.459], [-1.401, -0.811, 13.458], [-1.409, -5.691, 13.457], [-5.631, -3.245, 13.454], [-1.406, -4.065, 14.418], [-2.808, -1.625, 14.42], [-4.219, 0.807, 14.425], [-5.626, -1.624, 14.424], [0.004, -1.626, 14.426], [-0.001, -6.499, 14.422], [-4.22, -4.061, 14.411], [-2.821, -4.88, 15.362], [-4.212, -2.436, 15.358], [-5.627, 0.0, 15.391], [-0.002, -4.872, 15.382], [-1.398, -2.447, 15.375], [-2.807, -0.006, 15.394], [-5.63, -4.865, 15.372], [-5.612, -4.856, 17.43], [-7.049, -2.424, 17.45], [-11.257, -0.02, 17.403], [-5.607, -0.004, 17.474], [-7.019, -7.3, 17.434], [-8.426, -4.895, 17.489], [-2.804, -4.867, 17.41], [-4.983, -5.533, 19.794], [-7.166, -3.791, 19.732], [-9.403, -2.023, 19.827], [-4.577, -2.722, 19.835], [-6.801, -0.99, 19.729], [-7.625, -6.561, 19.79], [-2.787, -7.229, 19.766], [-4.38, -7.023, 21.988], [-6.591, -5.282, 21.988], [-8.802, -3.542, 21.988], [-3.978, -4.238, 21.988], [-6.189, -2.497, 21.988], [-8.4, -0.757, 21.988], [-3.576, -1.453, 21.988], [-5.586, -4.006, 24.235], [-7.797, -2.265, 24.235], [-10.008, -0.525, 24.235], [-5.184, -1.221, 24.235], [-5.988, -6.791, 24.235], [-8.199, -5.05, 24.235], [-3.376, -5.746, 24.235]]}, "notes_on_the_results": {"known_limit": "There is no Hubbard U, and no spin unless the metal is a magnet, so the oxide's metal ions at the cut face may be poorly described. ", "warnings": ["The first layer's atoms have moved sideways against one another by 1.0 Å in rms, so that layer has turned or rearranged under the rest of the film, and the results are for that structure. In PET-MAD this placing takes 2.08 J/m² to part, against a median of 2.08 for all 16.", "Relaxed from where they part, the two sides would give 3.09 J/m². The work to part is less, since a side lies lower when it's relaxed as it was first made."]}, "run_times": ["search of a film's placings with PET-MAD (84 atoms): 51 s on 16 vCPUs (Intel Xeon).", "r²SCAN+rVV10 relaxation of a slab, 5 runs (28 to 84 atoms): 54 to 263 s each on 16 vCPUs (AMD EPYC)."]}